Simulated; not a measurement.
{"formula": "Ba2AuP3", "space_group": "P2_1/c", "property": "band gap under pressure", "method": {"name": "r²SCAN+rVV10, from cells of slightly less and more volume with the shape and atoms relaxed, at 0 K", "program": "dft", "known_error": "In our tests of r²SCAN on nine mostly stiff crystals without moments, the gap's dE/d ln V was on average 1.0 eV from the measured one and its dE/dP 7 meV per GPa, though a soft crystal's error per GPa can be many times that."}, "notes": ["The slopes leave out spin–orbit coupling, which can change them."], "caution": "Some of these results are doubtful; see the notes after them.", "values": {"gap_slope_with_pressure_meV_per_GPa": -33.0, "gap_slope_with_log_volume_eV": 1.82, "least_direct_gap_slope_with_log_volume_eV": 0.15, "hydrostatic_bulk_modulus_GPa": 55.2}, "structure": {"cell": {"a": 6.516, "b": 7.207, "c": 13.066, "beta": 91.95}, "sites": [["Ba", "4e", 0.1238, 0.2342, 0.1706], ["Ba", "4e", 0.3363, 0.7416, 0.0598], ["Au", "4e", 0.3712, 0.5859, 0.3139], ["P", "4e", 0.1791, 0.1238, 0.9216], ["P", "4e", 0.1664, 0.073, 0.3982], ["P", "4e", 0.409, 0.5791, 0.8106]], "relaxed_in": "r²SCAN+rVV10", "starting_structure": "a guess, made by putting other elements into another crystal's structure, and relaxing or resizing it with learned potentials"}, "ground_state": {"method": "r²SCAN+rVV10", "program": "dft", "energy_above_hull_meV_per_atom": 0, "band_gap_eV": 0.51, "band_gap_with_spin_orbit_eV": 0.52, "magnetic_order": "none"}, "notes_on_the_results": {"notes": ["With 2% less and more volume (steps of 0.02 in ln V), and the shape and atoms relaxed, the pressure changes by +1.16 and −1.05 GPa, which is a bulk modulus of 55.2 GPa. Each 1% of volume changes a by 0.41%, b by 0.17% and c by 0.41%, and the angles too.", "The r²SCAN+rVV10 gap changes by −37 meV when squeezed and by +36 meV when stretched, so dE/d ln V is 1.82 eV and dE/dP is −33.0 meV per GPa.", "The least direct gap changes by −3 meV when squeezed and by +3 meV when stretched, so its dE/d ln V is 0.15 eV and its dE/dP is −2.7 meV per GPa.", "A slope of under 1 eV in the volume is within the method's error, so even its sign is unsure.", "The remaining notes are on the crystal's structure and ground state.", "At its size, the gap in r²SCAN+rVV10 is typically 20 to 40% too narrow, by our tests, and can be under half the real one."]}, "run_times": {"this_property": ["r²SCAN+rVV10 relaxation in a fixed cell, 9 runs (24 atoms, 64 k-points): from 19 s (4 steps) to 77 s (7 steps) on 16 vCPUs, summing to 6.3 min.", "r²SCAN+rVV10 single point with band energies, 3 runs (24 atoms, 48 k-points, bands at 40 k-points): 11 to 30 s each on 16 vCPUs, summing to 70 s.", "Together these used 2.0 vCPU-hours."]}}